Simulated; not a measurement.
{"formula": "NiIr2F8", "space_group": "C2/m", "property": "electric field gradients and quadrupole couplings", "method": {"name": "r²SCAN+U (U = 2.4 eV on Ni)", "program": "our DFT code", "known_error": "These runs use our DFT code's usual PAW data, as the ground state did."}, "notes": ["The gradients are for atoms at rest. Vzz is the tensor's principal value of largest size. A coupling is the size of eQVzz/h, for the isotope's tabulated quadrupole moment Q (Stone, IAEA, INDC(NDS)-0833, 2021). A site's number counts its element's sites in the structure's order.", "Spin–orbit coupling is left out, which can move the gradients at and beside Ir. In our tests it moved some heavy elements' by next to nothing, and Bi's in Bi₂Se₃ by over half.", "The gradients are those of the magnetic state, whose order, uneven filling of the orbitals or slight distortion can give a site a gradient or an asymmetry that the structure's symmetry forbids. Where it makes a site's atoms differ, the largest is given. An NQR line leaves out the hyperfine field of that order, which would split it.", "The gradient at Ir depends on how its open d shell is filled, which spin–orbit coupling, left out here, can change. In our tests on four salts of Fe with nearly degenerate d orbitals, the splittings were mostly 1.6 to 3 times too large.", "The remaining notes are on the crystal's structure and ground state.", "The magnetic orders were compared without spin–orbit coupling, which is strong on Ir, and can change which is lowest.", "r²SCAN+U can choose the wrong magnetic order, or give one to a crystal that really has none."], "caution": "The crystal's structure or ground state is in some doubt; see the notes after the results.", "structure": {"cell": {"a": 9.468, "b": 7.189, "c": 3.975, "beta": 107.47}, "sites": [["Ni", "2a", 0, 0, 0], ["Ir", "4i", 0.3698, 0, 0.868], ["F", "4i", 0.137, 0, 0.6948], ["F", "4i", 0.3573, 0, 0.3629], ["F", "8j", 0.1377, 0.2296, 0.1687]], "relaxed_in": "r²SCAN+U (U = 2.4 eV on Ni)", "starting_structure": "a calculated one from the Alexandria database"}, "values": {"sites": {"Ni": {"Vzz_1e21_V_per_m2": -4.3, "asymmetry": 0.07, "isotope": "61Ni", "quadrupole_coupling_size_MHz": 16.8, "highest_NQR_line_MHz": 8.43}, "Ir": {"Vzz_1e21_V_per_m2": -25.7, "asymmetry": 0.76, "Vzz_axis": "along b (towards a neighbouring F)", "isotope": "191Ir", "quadrupole_coupling_size_MHz": 506, "highest_NQR_line_MHz": 276}, "F1": {"Vzz_1e21_V_per_m2": 12.2, "asymmetry": 0.65}, "F2": {"Vzz_1e21_V_per_m2": 26.4, "asymmetry": 0.22}, "F3": {"Vzz_1e21_V_per_m2": 19.6, "asymmetry": 0.39}}}, "ground_state": {"method": "r²SCAN+U", "program": "our DFT code", "energy_above_hull_meV_per_atom": 181, "magnetic_order": "antiferromagnetic"}, "notes_on_the_results": {"notes": ["By Löwdin's projections in our DFT code, Ir's d orbitals hold 6.93 electrons, and dxy + dx²−y² − (dxz + dyz)/2 − dz² is −0.02, with z along the axis of Vzz. These counts move charge from anions to cations, so they compare only between sites with like neighbours, and to about 0.03 electron. A positive imbalance makes Vzz more positive, but uneven p orbitals, which aren't counted, often outweigh it.", "The gradient at Ir is less sure than the known error says.", "The gradient at Ni is less sure than the known error says. In our repeats of gradients over 0.3 × 10²¹ V/m² that passed our other checks, our DFT code's and VASP's sizes differed by over a quarter at 17 of 48 sites of Ni, against 4% of the sites of most other elements.", "The remaining notes are on the crystal's structure and ground state.", "Against the structure on which the magnetic orders were first compared, the lowest one's relaxation shifts atoms by up to 0.04 Å.", "The electrons with a U may settle in several states, and this is the lowest that a search found in this cell.", "The crystal has moments on Ir, which has no U, and in our tests on such compounds the gap in r²SCAN+U was typically a third of HSE06's.", "We don't give the band gap with spin–orbit coupling, which is in doubt."]}, "run_times": {"this_property": ["Our DFT code, r²SCAN+U single point with electric field gradients (22 atoms, 160 k-points, spin-polarised): 73 s on 4 vCPUs (Intel Xeon).", "Our DFT code, r²SCAN+U single point (22 atoms, 160 k-points, spin-polarised): 43 s on 16 vCPUs (AMD EPYC).", "Together these used 16 vCPU-minutes."]}}